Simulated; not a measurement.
{"what": "The least recoil energy that knocks HfCl off a surface, as in sputtering and in the ion step of plasma atomic layer etching", "surface": "hydroxylated monoclinic HfO₂(-111), with 2.3 terminal OH and 2.3 bridging OH per nm², then modified (added HCl: 1 in the cell, or 0.8 per nm²)", "kick": "It's given to the group HfCl, led by its Hf, along the outward normal. All its atoms get the same velocity, whereas a real collision usually hits one. Of a recoil of the Hf alone, only 83% would be the motion of the group as a whole, so its threshold could be quite different.", "series": "Other records change the material, its ending, the modifier, its coverage, the kicked atoms or the angle.", "method": "Born–Oppenheimer molecular dynamics in plane-wave PAW DFT, with r²SCAN in VASP, a cutoff of 400 eV and no dipole correction. It has Γ alone, Gaussian smearing of 0.08 eV, whose free energy it follows, and the PAW files Cl, H, Hf_pv and O.", "search": "The kicked atoms are given one common velocity, and the rest start still, at 0 K. Velocity Verlet moves them on VASP's forces, with no thermostat and a time step that keeps each move under about 0.1 Å. As bonds stretch, the electrons are solved again from spin-polarised starts, and a lower state is taken. A trial near the threshold then goes back to about where that state became the lower. The energy that it still gains is added to the outward motion of the kicked atoms and their ligands. A trial ends once the leading atom has turned back, or has come clear, with whatever it carries, by 2.5 Å more than the covalent radii's sum and at least 4 Å, or by 0.8 Å less once it's over the whole slab and pulled by under 0.2 eV/Å. One that does neither in 1.6 ps or 700 steps, or that nears the slab's next image, counts as not leaving. One that is clear counts as leaving if it has energy to spare. That is its kinetic energy along the normal, less the binding that remains and the numerical drift of the total energy, of which a hot molecule, or one with atoms that weren't kicked, is charged only its rise's share. The binding comes from the slab and the fragment calculated apart, each neutral and as it stands. Kicks are tried until one that takes it off and one that doesn't lie within 6%. That assumes that a stronger kick never does less, which can fail where the atom runs into others or can take them with it. Where that seemed likely, a weaker kick was tried too.", "limits": "This is one site and one direction, and counts only the first flight. What leaves is taken to be neutral, and the electrons stay in their lowest state that was found. Their total spin is free to change, which a real flight may be too quick for, and would then cost more. There are no vibrations, which would spread the threshold, and no spin–orbit coupling, which would lower it for a heavy open-shell atom. It isn't the ion energy at which sputtering begins, since an ion passes on only part of its energy, and that has to be turned outwards.", "check_against_measurements": "Three thresholds in r²SCAN were checked against electron-beam damage. A threshold's largest part is the energy to free an atom, which was checked by 24 elements' cohesive energies, without zero-point or spin–orbit terms. In r²SCAN those are a mean of 0.36 eV (6%) off, and the differences between elements 0.51 eV (25%), of which 94% have the right sign. The three thresholds meet the marks that were set beforehand, and those differences miss theirs, of 20%. Neither check has a surface of this sort, so it's unchecked.", "slab": "Hf₃₆ClH₁₃O₇₈, over 131 Å². The slab was cut from the bulk crystal, with 3 trilayers, of which the lowest is held. Water was split on it, at places that were sought with the learned potential PET-MAD and ranked in r²SCAN+rVV10. Its back has the same ending, which is held too. Of the surface before its modification: A terminal OH can lean over to bridge two Hf at almost no change of energy, so an adsorbate can move it. On the like face of ZrO₂ every OH is bridging. The modified layer is the lowest, in r²SCAN+rVV10 in our DFT code, of those that learned potentials proposed after 4,230 trial structures. A plasma leaves a layer that is less ordered, and often thicker. Its lattice is r²SCAN+rVV10's, from our DFT code. Its free atoms were relaxed in r²SCAN in VASP, to a largest force of 0.03 eV/Å.", "threshold_in_r²SCAN": {"eV": 14.5, "between_eV": [14.09, 14.87], "found": "where the spare energy vanishes, by interpolation", "the_Hf_leaves_just_above_it_as": "HfClO(OH)"}, "the_kicked_atoms": {"about": "In r²SCAN, before the kick. Bonds are judged by distance, up to 1.25 times the covalent radii's sum, but none is counted between a compound's cations, and only one for an H on a non-metal. Bader's charges scatter by about 0.1 e between like atoms.", "kicked_mass_Da": 213.9, "depth_of_the_Hf_under_the_highest_atom_Å": 2.41, "bonds_to_the_rest_Å": {"Hf–O": [2.11, 2.12, 2.16, 2.17, 2.2, 2.22]}, "bonds_within_the_group_Å": {"Hf–Cl": [2.49]}, "in_the_way": "Going straight, a kicked Hf would pass 2.10 Å from H 127. They're 2.73 Å apart at rest, and their covalent radii sum to 2.06. That atom is carried off too.", "Bader_charges_e": {"the_kicked_Hf": 2.64, "the_whole_group": 1.93, "mean_of_the_atoms_that_hold_it": {"O": -1.31}}, "the_slab's_gap_on_these_k_points_eV": 4.6}, "frozen_removal_energy": {"about": "The energy to take the kicked atoms far away with every atom frozen, theirs and the slab's, as single points on the r²SCAN structure. The slab and the free atoms are each neutral, and each the lowest that a few starting spins led to. The other methods start from r²SCAN's electronic states, and only rVV10 has long-range dispersion. Nothing relaxes, so it's more than a desorption energy.", "eV": {"r²SCAN": 21.45, "r²SCAN+rVV10": 21.89, "PBEsol": 21.14, "RPBE": 18.76, "HSE06": 21.63}, "the_methods": "agree that it costs energy", "spread_eV": 3.12, "spread_%_of_r²SCAN's": 14.6, "moments_in_r²SCAN_μB": {"free HfCl": 1, "the slab that is left": 3.0}}, "trials_in_r²SCAN": [{"kick_eV": 14.09, "outcome": "HfClO(OH) comes clear, but would fall back", "after_fs": 414, "steps_calculated": 276, "highest_rise_of_the_group's_centre_Å": 4.49, "binding_that_remains_eV": 0.24, "spare_eV": -0.24, "drift_of_the_total_energy_%_of_the_kick": 4.5}, {"kick_eV": 14.87, "outcome": "HfClO(OH) leaves", "after_fs": 379, "steps_calculated": 253, "highest_rise_of_the_group's_centre_Å": 5.12, "binding_that_remains_eV": 0.13, "spare_eV": 0.27, "drift_of_the_total_energy_%_of_the_kick": 4.4}, {"kick_eV": 21.68, "outcome": "HfClO(OH) leaves", "after_fs": 233, "steps_calculated": 156, "highest_rise_of_the_group's_centre_Å": 6.0, "kinetic_energy_along_the_normal_eV": 4.94, "binding_that_remains_eV": 0.17, "spare_eV": 4.51, "drift_of_the_total_energy_%_of_the_kick": 2.8}, {"kick_eV": 30.33, "outcome": "HfClO(OH) leaves", "after_fs": 150, "steps_calculated": 108, "highest_rise_of_the_group's_centre_Å": 5.17, "kinetic_energy_along_the_normal_eV": 9.95, "binding_that_remains_eV": 0.17, "spare_eV": 9.46, "drift_of_the_total_energy_%_of_the_kick": 2.0}], "the_slowest_flight_that_left": {"about": "In r²SCAN, after the kick of 14.87 eV. The rise, the kinetic energy and the pull are along the normal, for the centre of mass of the kicked atoms with any ligands that hung on them, less any that have broken away. Their moment is that within the PAW spheres, which hold only part of it.", "columns": ["fs", "rise_Å", "kinetic_energy_eV", "the_cell's_potential_energy_eV", "pull_back_eV_per_Å", "moment_μB"], "rows": [[14.8, 0.53, 13.15, 1.51, 5.37, 0.0], [29.8, 1.02, 10.35, 3.39, 5.77, 0.0], [47.8, 1.53, 7.5, 5.34, 5.53, 0.0], [68.8, 2.02, 5.04, 7.43, 3.48, 0.0], [94.3, 2.51, 2.93, 9.19, 5.63, 0.0], [130.3, 3.01, 1.71, 10.68, 2.41, 0.0], [176.8, 3.51, 1.0, 10.86, 0.72, 0.0], [229.3, 4.0, 0.95, 11.63, -0.03, 0.0], [289.3, 4.5, 0.63, 11.48, 0.68, 0.0], [361.3, 5.01, 0.4, 11.45, 0.65, 0.0]], "hardest_pull_eV_per_Å": 5.85, "at_a_rise_of_Å": 0.78, "as_HfClO(OH)_comes_clear": {"angle_from_the_normal_deg": 33, "kinetic_energy_of_its_sideways_motion_eV": 0.22, "kinetic_energy_of_its_rotation_and_vibration_eV": 0.43, "kinetic_energy_of_the_slab_eV": 2.53, "largest_move_of_an_atom_of_the_slab_Å": 2.63}}, "tests_of_the_method": {"The frozen removal energy in r²SCAN on a shifted 2×2 mesh": {"eV": 21.46, "difference_eV": 0.01, "difference_%": 0.1}}, "structure": {"about": "In Å, with atoms counted from 0.", "cell": [[11.87, 0.0, 0.0], [-4.945, 11.033, 0.0], [0.0, 0.0, 25.7]], "symbols": ["H", "H", "H", "O", "O", "O", "H", "H", "H", "O", "O", "O", "O", "O", "O", "O", "O", "O", "Hf", "Hf", "Hf", "O", "O", "O", "Hf", "Hf", "Hf", "Hf", "Hf", "Hf", "O", "O", "O", "Hf", "Hf", "Hf", "O", "O", "O", "O", "O", "O", "O", "O", "O", "O", "O", "O", "O", "O", "O", "O", "O", "O", "Hf", "Hf", "Hf", "Hf", "Hf", "Hf", "O", "O", "O", "Hf", "Hf", "Hf", "O", "O", "O", "Hf", "Hf", "Hf", "O", "O", "O", "O", "O", "O", "O", "O", "O", "O", "O", "O", "O", "O", "O", "O", "O", "O", "Hf", "Hf", "Hf", "O", "O", "O", "Hf", "Hf", "Hf", "Hf", "Hf", "Hf", "O", "O", "O", "Hf", "Hf", "Hf", "O", "O", "O", "O", "O", "O", "O", "O", "O", "H", "O", "O", "O", "H", "H", "H", "H", "H", "Cl", "H"], "positions": [[0.148, 4.439, 2.0], [6.411, 8.122, 2.001], [5.751, 0.775, 2.004], [0.933, 4.409, 2.553], [7.196, 8.091, 2.554], [6.536, 0.742, 2.556], [1.708, 5.995, 2.787], [-3.897, 9.674, 2.787], [7.313, 2.317, 2.789], [2.221, 6.74, 3.193], [-3.384, 10.418, 3.194], [7.827, 3.063, 3.194], [-0.62, 7.793, 3.717], [10.59, 0.437, 3.717], [4.985, 4.115, 3.717], [4.84, 7.878, 3.891], [4.18, 0.523, 3.891], [-1.425, 4.201, 3.891], [9.5, 2.307, 4.263], [-1.71, 9.662, 4.263], [3.895, 5.984, 4.263], [2.403, 9.348, 4.307], [8.008, 5.67, 4.308], [1.743, 1.992, 4.309], [-1.849, 6.241, 4.467], [4.416, 9.918, 4.467], [3.756, 2.563, 4.468], [0.655, 3.841, 4.484], [6.92, 7.519, 4.484], [6.26, 0.164, 4.485], [-2.957, 8.05, 4.527], [8.253, 0.694, 4.528], [2.648, 4.372, 4.528], [1.168, 7.764, 4.787], [0.508, 0.409, 4.787], [6.774, 4.087, 4.787], [0.213, 5.793, 5.187], [6.478, 9.47, 5.187], [5.817, 2.116, 5.188], [-0.556, 2.245, 5.378], [5.71, 5.923, 5.378], [0.104, 9.6, 5.378], [2.897, 6.879, 5.728], [-2.708, 10.556, 5.728], [8.502, 3.201, 5.728], [-1.893, 6.447, 6.435], [4.364, 10.14, 6.423], [3.706, 2.767, 6.432], [6.608, 0.155, 6.79], [7.275, 7.493, 6.788], [1.015, 3.843, 6.821], [0.867, 7.646, 6.934], [6.467, 3.982, 6.934], [0.201, 0.312, 6.939], [-0.124, 5.654, 7.283], [5.484, 1.982, 7.31], [6.155, 9.341, 7.282], [5.988, 5.951, 7.543], [-0.271, 2.299, 7.604], [0.386, 9.636, 7.533], [4.221, 0.402, 7.597], [4.883, 7.767, 7.555], [-1.385, 4.093, 7.584], [-2.703, 10.84, 7.746], [2.928, 7.198, 7.72], [8.524, 3.498, 7.755], [9.635, 1.689, 7.713], [-1.583, 9.024, 7.683], [4.005, 5.359, 7.695], [-2.851, 7.475, 7.977], [8.361, 0.121, 7.968], [2.795, 3.751, 7.994], [8.022, 5.472, 8.348], [2.424, 9.158, 8.315], [1.767, 1.782, 8.348], [1.628, 5.635, 8.546], [7.249, 1.96, 8.487], [-3.985, 9.305, 8.467], [-1.038, 6.634, 8.87], [5.18, 10.326, 8.829], [4.532, 2.95, 8.863], [5.946, 6.237, 9.568], [0.379, 9.883, 9.56], [-0.241, 2.635, 9.633], [-2.418, 10.835, 9.894], [8.837, 3.546, 9.952], [3.222, 7.248, 9.848], [-3.187, 7.373, 10.04], [3.037, 11.004, 10.055], [2.454, 3.66, 10.099], [2.14, 9.063, 10.471], [7.726, 5.371, 10.467], [1.45, 1.649, 10.481], [0.092, 5.117, 11.09], [6.246, 8.727, 10.761], [5.594, 1.39, 10.772], [-3.637, 9.26, 10.807], [7.607, 1.952, 10.736], [1.989, 5.645, 10.594], [-1.094, 6.923, 10.821], [5.14, 10.562, 10.783], [4.471, 3.174, 10.911], [0.949, 7.462, 10.972], [6.483, 3.802, 10.809], [0.232, 0.056, 10.953], [-1.288, 3.507, 11.24], [-0.613, 10.82, 11.007], [4.98, 7.162, 11.035], [-1.538, 8.916, 11.407], [3.844, 5.349, 11.501], [9.636, 1.495, 11.26], [-2.343, 5.43, 11.455], [3.905, 9.019, 11.552], [3.235, 1.58, 11.526], [6.632, 6.35, 12.09], [1.076, 10.069, 12.077], [0.5, 2.604, 12.06], [1.574, 10.771, 12.542], [7.97, 8.668, 12.727], [7.274, 1.707, 12.751], [5.128, 3.142, 13.057], [5.395, 4.038, 13.319], [5.98, 2.576, 13.082], [8.744, 8.623, 13.3], [7.151, 7.083, 12.52], [8.046, 1.894, 13.311], [-1.903, 3.394, 13.648], [0.469, 2.361, 12.992]], "held_atoms": [0, 1, 2, 3, 4, 5, 6, 7, 8, 9, 10, 11, 12, 13, 14, 15, 16, 17, 18, 19, 20, 21, 22, 23, 24, 25, 26, 27, 28, 29, 30, 31, 32, 33, 34, 35, 36, 37, 38, 39, 40, 41, 42, 43, 44], "kicked_atoms": [105, 126], "direction_of_the_kick": [0, 0, 1], "moves_of_over_0.2_Å_by_the_end_of_the_trial_at_14.87_eV": {"O 78": [-0.08, -0.25, 0.04], "O 81": [-0.16, -0.13, 0.03], "O 82": [0.05, 0.25, -0.01], "O 83": [-0.04, -0.42, -0.07], "O 85": [-0.32, 0.0, -0.19], "O 89": [-0.1, -0.14, 0.13], "O 93": [0.09, 0.26, 0.25], "O 95": [0.21, -0.12, 0.46], "Hf 99": [-0.13, -0.16, -0.05], "O 102": [-0.09, 0.09, -0.41], "O 104": [0.06, 0.06, 0.36], "Hf 105": [-0.39, 0.86, 5.25], "O 110": [-1.17, 2.7, 4.97], "O 111": [-0.21, 0.08, 0.07], "O 114": [-0.2, 0.02, 0.07], "O 115": [-0.05, -0.28, 0.01], "O 116": [-1.15, 0.65, 3.27], "H 117": [0.01, -0.28, -0.09], "O 119": [2.09, -0.68, -0.88], "O 120": [-0.7, 0.44, 0.25], "H 121": [-0.15, -0.27, 0.47], "H 122": [-1.83, 1.88, -0.17], "H 124": [-0.15, -0.08, 0.13], "H 125": [1.87, -0.47, -0.77], "Cl 126": [0.61, 2.75, 4.46], "H 127": [-0.5, 0.39, 1.81]}}, "run_times": ["r²SCAN relaxation in VASP (128 atoms): 751 s on 32 vCPUs (AMD EPYC).", "single point in VASP (r²SCAN), 8 runs (123 to 128 atoms): 138 to 1,491 s each on 32 vCPUs (AMD EPYC, Intel Xeon).", "single points of a free atom or molecule in VASP, in several spin states (r²SCAN), 5 runs (2 to 5 atoms): 124 to 267 s each on 16 vCPUs (AMD EPYC, Intel Xeon).", "a leg of a r²SCAN trajectory in VASP, 11 runs (128 atoms): 1,141 to 4,877 s each on 32 vCPUs (AMD EPYC, Intel Xeon).", "single points in VASP (r²SCAN, r²SCAN+rVV10, PBEsol, RPBE), 2 runs (126 to 128 atoms): 243 to 907 s each on 32 vCPUs (AMD EPYC).", "single points of a free atom or molecule in VASP, in several spin states (r²SCAN, r²SCAN+rVV10, PBEsol, RPBE) (2 atoms): 374 s on 16 vCPUs (AMD EPYC).", "r²SCAN single point in VASP, with Bader's charges by critic2 (128 atoms): 218 s on 32 vCPUs (AMD EPYC).", "single points in VASP (r²SCAN, HSE06), 2 runs (126 to 128 atoms): 1,182 to 3,331 s each on 32 vCPUs (AMD EPYC).", "single points of a free atom or molecule in VASP, in several spin states (r²SCAN, HSE06) (2 atoms): 272 s on 16 vCPUs (Intel Xeon)."]}